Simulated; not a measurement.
{"material": "amorphous Sn₇₈Si₂₂ oxide", "nominal_atomic_percent": {"O": 66.67, "Si": 7.33, "Sn": 26.0}, "how_its_cells_were_made": "The learned potential PET-MAD-S 1.6 cooled 6 melts of about 100 atoms (starting temperature 3100 to 3900 K) at 69 to 86 K/ps, with its pressure corrected to DFT's, to 45% of their starting temperature, and then to 300 K in a few ps. VASP, in r²SCAN+rVV10 without spin, then relaxed each glass's atoms and volume at 0 K. Springs kept the hot anions from pairing. So fast a quench leaves more disorder than a real glass has, and the composition may really crystallise or unmix.", "cell": "Number 1 of 6. One cell's values scatter about the glass's.", "atoms_in_the_cell": {"O": 66, "Si": 7, "Sn": 26}, "structure": {"method": "A learned potential's quench, last relaxed in r²SCAN+rVV10 by our DFT code.", "cubic_cell_side_angstrom": 10.743, "positions_angstrom": {"O": [[5.29, 5.41, 9.18], [5.18, 7.07, 4.14], [4.39, 0.41, 9.21], [4.23, 3.12, 10.69], [0.74, 7.68, 5.17], [2.54, 5.46, 10.06], [4.9, 1.5, 1.61], [10.2, 3.34, 10.58], [4.71, 6.13, 1.03], [8.31, 4.09, 4.33], [3.33, 8.11, 2.27], [9.2, 0.47, 9.87], [1.44, 4.3, 4.82], [1.49, 10.23, 2.58], [9.92, 3.77, 6.34], [8.71, 9.14, 0.68], [8.79, 6.77, 6.19], [9.25, 9.29, 7.69], [3.53, 10.03, 0.6], [8.08, 7.17, 2.95], [9.6, 9.47, 4.87], [2.53, 2.04, 3.54], [3.5, 4.42, 7.09], [2.54, 6.31, 5.74], [1.88, 6.49, 3.22], [8.24, 5.42, 8.29], [10.38, 5.7, 4.35], [7.18, 2.97, 10.28], [7.08, 8.91, 5.14], [7.05, 0.42, 0.74], [1.63, 1.69, 1.02], [10.69, 5.7, 0.78], [5.33, 10.32, 6.41], [10.44, 1.63, 4.41], [4.95, 10.03, 3.12], [1.6, 7.64, 0.26], [9.75, 7.21, 9.69], [1.31, 0.02, 9.4], [3.83, 1.6, 6.48], [2.49, 4.41, 1.94], [7.47, 3.01, 7.12], [2.07, 2.58, 9.14], [4.5, 7.76, 6.65], [1.52, 7.71, 8.36], [9.9, 0.79, 1.35], [7.85, 10.68, 3.39], [10.47, 7.95, 2.62], [5.77, 1.81, 4.68], [6.76, 0.49, 8.38], [6.72, 8.15, 8.77], [6.25, 4.81, 2.84], [7.34, 6.56, 0.52], [4.23, 8.24, 9.42], [7.54, 2.47, 2.42], [10.23, 1.96, 8.24], [8.04, 0.6, 6.03], [0.55, 4.65, 8.24], [2.96, 9.1, 4.9], [6.28, 5.35, 6.54], [0.02, 3.38, 2.41], [2.93, 9.77, 7.74], [8.68, 4.68, 1.79], [4.23, 4.25, 4.51], [5.23, 2.76, 8.37], [1.42, 2.39, 6.66], [5.69, 8.47, 1.22]], "Si": [[8.63, 10.72, 0.62], [10.1, 4.2, 1.18], [7.6, 3.99, 2.81], [8.14, 10.15, 4.88], [0.26, 3.24, 7.49], [1.29, 5.97, 4.66], [4.35, 9.28, 1.75]], "Sn": [[3.58, 4.06, 9.03], [2.74, 6.22, 1.33], [0.65, 1.2, 2.76], [5.68, 7.08, 10.24], [0.75, 6.18, 9.53], [10.32, 3.58, 4.36], [5.06, 8.94, 4.93], [5.71, 1.63, 10.33], [9.21, 7.3, 1.11], [8.14, 4.8, 6.26], [5.97, 1.6, 6.62], [4.54, 5.73, 5.77], [8.54, 7.52, 8.1], [9.44, 7.57, 4.4], [2.38, 8.14, 6.59], [8.75, 0.43, 7.93], [5.24, 9.53, 8.2], [2.96, 3.02, 5.33], [6.31, 1.03, 2.93], [0.25, 1.56, 10.27], [6.18, 6.71, 2.4], [6.77, 4.1, 8.75], [3.27, 2.68, 1.7], [2.69, 1.04, 8.05], [2.42, 9.12, 9.89], [1.61, 8.53, 3.37]]}}, "density": {"method": "The volume that VASP's r²SCAN+rVV10 gave after the learned potential's quench.", "known_error": "It was 4% from the measured density (root mean square) in 45 oxide glasses and dense films.", "g_per_cm3": 5.81}, "thermal_conductivity": {"method": "Calculated by the harmonic theory of Allen and Feldman, in r²SCAN+rVV10 without spin, by our plane-wave PAW DFT code. That relaxed the cell's atoms again at its volume, to 0.003 eV/Å, and found its force constants by perturbation theory, at 500 eV and Γ. They were interpolated to 4×4×4 wavevectors, with the long-ranged forces of the Born charges. A mode's diffusivity sums its couplings to the others by the heat flux, and we gave that sum's delta function a Gaussian's standard deviation of 1.2 meV, which is four spacings of the lower half of the modes. The modes have Bose–Einstein statistics, and the structure is frozen at every temperature. Anharmonicity, the long free paths of sound waves, any electrons' heat and a film's interfaces are left out.", "known_error": "It usually reads low, and it failed its check on films. For about 55 bulk oxide glasses at room temperature, it gave a median 0.8 of the measured value, and 0.65 to 1.1 for eight in ten. About a quarter of those were measured as diffusivities, which we multiplied by our own heat capacities. For 19 oxide and nitride films the median was 0.8 too, but that range was 0.5 to 1.6, and it predicted the changes between one laboratory's films no better than assuming none. In–Zn and In–Ga–Zn oxides read 0.45 to 0.75, and no oxide of Hf or Zr could be checked. Other temperatures are nearly unchecked, and the cold values can be much lower still, as Si₃N₄'s was at 100 K.", "at_300_k_w_per_m_k": 0.729, "along_x_y_and_z_at_300_k_w_per_m_k": [0.688, 0.738, 0.761], "by_temperature_w_per_m_k": {"100 K": 0.403, "150 K": 0.538, "200 K": 0.627, "250 K": 0.687, "300 K": 0.729, "400 K": 0.781, "500 K": 0.81, "600 K": 0.828}}, "dielectric_response": {"method": "Perturbation theory in r²SCAN+rVV10 by our DFT code, on a shifted 2×2×2 mesh, with the ions' part from the harmonic modes at Γ. One soft mode can dominate that part in a cell.", "known_error": "These weren't themselves checked against measurements. In 356 oxide cells both constants were a median 2% above those of a method in VASP, whose static constant erred by about 25% against measured oxides. That one was 1.6 to 1.8 times too high for five of nine films with much La or Zr, and only 0.4 to 0.6 of the four highest measured constants, those of Nb₂O₅, SrTa₂O₆, LaLuO₃ and a bismuth borate.", "electronic_dielectric_constant": 3.9, "static_dielectric_constant": 13.7, "mean_born_charges_e": {"O": -1.99, "Si": 3.47, "Sn": 4.12}}, "run_times": ["r²SCAN+rVV10 relaxation, perturbation theory with a field and Allen–Feldman sums in our DFT code (99 atoms): 590 s on 16 vCPUs (AMD EPYC)."]}